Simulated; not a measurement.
{"formula": "MoF4", "space_group": "P1", "property": "Bader charges", "method": {"name": "r²SCAN+U+rVV10 (U = 2.7 eV on Mo), with Bader's analysis of the density", "program": "our DFT code", "known_error": "In our tests on over 100 crystals, our DFT code's and VASP's mean charges of an element differed by 0.01 e in the median, and by about 0.3 e at most, in perchlorates, where our DFT code's match a calculation with all the electrons."}, "notes": ["Sites are numbered by element in the order of the structure's list, and are given only where an element's atoms differ by 0.05 e or more.", "A Bader charge is not an oxidation state: in a salt it's usually smaller, and in an alloy it also counts how the atoms share the space.", "Our own script averages the atoms' charges, and gives any maximum of the density on a bond between two like atoms of a non-metal or metalloid to those atoms.", "The remaining notes are on the crystal's structure and ground state.", "r²SCAN+U+rVV10 can choose the wrong magnetic order, or give one to a crystal that really has none."], "caution": "The crystal's structure or ground state is in some doubt; see the notes after the results.", "values": {"mean_charges_e": {"Mo": 2.62, "F": -0.66}, "charges_of_unlike_sites_e": {"F1": -0.67, "F2": -0.67, "F3": -0.67, "F4": -0.67, "F5": -0.59, "F6": -0.6, "F7": -0.69, "F8": -0.69}, "mean_basin_volumes_Å3": {"Mo": 10.5, "F": 12.8}}, "structure": {"cell": {"a": 4.915, "b": 5.225, "c": 5.574, "alpha": 117.47, "beta": 102.42, "gamma": 90.01}, "sites": [["Mo", "1a", 0, 0, 0], ["Mo", "1a", 0.4451, 0.5024, 0.0048], ["F", "1a", 0.1661, 0.6352, 0.7659], ["F", "1a", 0.1656, 0.136, 0.7656], ["F", "1a", 0.2741, 0.3773, 0.2508], ["F", "1a", 0.287, 0.8777, 0.251], ["F", "1a", 0.6153, 0.3559, 0.7105], ["F", "1a", 0.6915, 0.8492, 0.6977], ["F", "1a", 0.7554, 0.3244, 0.1664], ["F", "1a", 0.7676, 0.8293, 0.1669]], "relaxed_in": "r²SCAN+U+rVV10 (U = 2.7 eV on Mo)", "starting_structure": "a calculated one from the Materials Project"}, "ground_state": {"method": "r²SCAN+U+rVV10", "program": "our DFT code", "energy_above_hull_meV_per_atom": 22, "magnetic_order": "antiferromagnetic"}, "notes_on_the_results": {"notes": ["The remaining notes are on the crystal's structure and ground state.", "The crystal's relaxation moved far from the starting structure.", "The crystal's structure is within 0.1 Å of space group Cm.", "Another structure of this formula, one built by analogy with a form of CrF₄, in space group C2/c, lies 8 meV per atom below the crystal.", "A U works against bonds between atoms of Mo or W, and favours moments in their place. In this crystal, atoms of Mo or W have moments, and their polyhedra share edges or faces. Not all such neighbours really bond. But if these do, their moments, their couplings and the gap may be false, and a form with shorter bonds may be more stable.", "The gap in r²SCAN+U+rVV10 may be too narrow, but a U on Mo or W can also open a gap in a crystal that is really a metal."]}, "run_times": {"this_property": ["Our DFT code, r²SCAN+U+rVV10 single point with Bader charges (20 atoms, 192 k-points, spin-polarised): 91 s on 16 vCPUs (AMD EPYC)."]}}